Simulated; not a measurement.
{"formula": "La6N3SeS2", "space_group": "C2/m", "property": "surface energy and work function", "of": {"face": "(0 0 1)", "termination": "half a plane of Se, with La at 0.50 Å beneath it as cut"}, "method": {"name": "r²SCAN on a slab", "program": "dft", "known_error": "In our r²SCAN tests, work functions were 0.2 eV too low on average and up to 0.7 (37 faces of 16 crystals), and five elements' mean surface energies within 21% of measurement; compounds' are untested."}, "notes": ["The surface stress is rough: in our test on one face of a metal, it went from 0.8 to 1.9 N/m with the mesh and the thickness.", "The cut leaves half of one plane on each side, and a face that ends in a whole plane can have very different values.", "The cut breaks 23.3 La–La (3.59 to 3.96 Å), 11.7 La–N (2.69 Å) and 8.7 La–Se (3.02 Å) bonds per nm², for the two new faces together.", "The slab is bare and stoichiometric. A learned potential (PET-OMat) chose its cut and starting positions, from which r²SCAN relaxed it. A reconstruction may have been missed, and no other thickness was tried."], "structure": {"cell": {"a": 17.581, "b": 3.905, "c": 8.114, "beta": 106.37}, "sites": [["La", "4i", 0.1592, 0, 0.1034], ["La", "4i", 0.1776, 0, 0.5643], ["La", "4i", 0.4911, 0, 0.7777], ["N", "2a", 0, 0, 0], ["N", "4i", 0.3322, 0, 0.6689], ["Se", "2c", 0, 0, 0.5], ["S", "4i", 0.3335, 0, 0.1672]], "relaxed_in": "r²SCAN", "starting_structure": "a calculated one from the Alexandria database", "slab": {"atoms": 48, "thickness_A": 15.6, "surface_cell": {"a": 7.81, "b": 9.0, "gamma": 77.5}}}, "values": {"surface_energy_J_per_m2": 1.08, "work_function_eV": 2.75, "tensile_surface_stress_averaged_over_directions_N_per_m": 0.6, "outer_atoms_move_out_from_slab_middle_A": {"Se": 0.1}}, "ground_state": {"method": "r²SCAN", "program": "dft", "energy_above_hull_meV_per_atom": 17, "magnetic_order": "none"}, "notes_on_the_results": {"notes": ["Another cut of this face gives 1.19 J/m², as the mean of its two sides.", "Another cut of this face gives 1.13 J/m²."]}, "run_times": {"this_property": ["The learned potential PET-OMat, first guess at the structure, which DFT may not use (12 atoms): 11 s on 4 vCPUs (AMD EPYC).", "The learned potential PET-OMat, screening and relaxations of candidate slabs, 3 runs (at most 112 atoms): from 37 s (1 face) to 3.9 min (16 faces) on 16 vCPUs, summing to 5.4 min.", "r²SCAN relaxation in a fixed cell, 6 runs (cell with vacuum, 6 steps): from 35 s (24 atoms, 50 k-points) to 2.4 min (48 atoms, 16 k-points) on 16 vCPUs, summing to 7.5 min.", "r²SCAN single point, 10 runs: from 25 s (12 atoms, 720 k-points) to 2.2 min (48 atoms, 42 k-points, cell with vacuum) on 16 vCPUs, summing to 12 min.", "Together these used 6.5 vCPU-hours.", "These runs were for 6 cuts of its faces together."]}}